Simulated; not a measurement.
{"formula": "SrGa2Al3", "space_group": "C2/m", "property": "orbital make-up of the electronic states", "method": {"name": "r²SCAN, with Löwdin's projections of the states", "program": "our DFT code", "known_error": "In our tests on 61 crystals, our DFT code and VASP agreed within 0.05 eV on a centre and 1 point on a share nine times in ten, but another choice of orbitals often changes a share by 10 to 60% of itself, and typically moves a centre by 0.1 eV, or by 0.3 for an early metal's d and 0.7 for a metal's p."}, "notes": ["Our DFT code projects the states on free atoms' orbitals, made orthogonal by Löwdin's method, and our own script averages over energy, so counts and shares are approximate.", "A shell's centre is the mean energy of the middle 80% of its filled states, over all its element's atoms, and its marks are the means around their 10% and 90% points. Its count includes its share of the bonds, so a formally empty shell has one too.", "Energies are from the Fermi level, and states are counted down to −17 eV. A shell may have gaps between its marks, so its centre is a mean and needn't be a level. Weight in a distant band can pull a mark far out, and the centre too.", "Densities of states are of both spins, and are converged to about 5%, except beside narrow peaks and in dips. Those at the Fermi level are averaged over about 0.1 eV, so beside a steep edge they take in its tail.", "The rest of the states lies in shells that aren't named, such as most elements' outer s, or in no orbital, as between the atoms. Most metals' empty p shells aren't projected on, so their neighbours' counts and shares take in part of that weight.", "The empty d shell of Sr is projected on for the shares, and not for the counts.", "The d shell of Sr is wide enough to take in part of the neighbours' states, so its weight at the Fermi level can be too high."], "values": {"filled_shells": {"Ga 4s": {"electrons_per_atom": 1.2, "centre_eV": -6.41, "lower_mark_eV": -9.6, "upper_mark_eV": -2.0}, "Ga 4p": {"electrons_per_atom": 2.5, "centre_eV": -3.05, "lower_mark_eV": -7.0, "upper_mark_eV": -0.7}, "Al 3p": {"electrons_per_atom": 2.1, "centre_eV": -4.22, "lower_mark_eV": -8.9, "upper_mark_eV": -0.9}}, "states_at_the_fermi_level_per_eV_per_atom": 0.36, "mean_states_per_eV_per_atom_in_ranges_from_the_fermi_level": {"−1.5 to 0 eV": 0.34, "−0.3 to 0 eV": 0.3, "0 to 0.3 eV": 0.31, "0 to 1.5 eV": 0.4}, "shares_at_the_fermi_level_percent": {"Al 3p": 30, "Ga 4p": 27, "Sr 4d": 16, "Ga 4s": 5, "the rest": 22}, "states_at_the_fermi_level_per_eV_per_atom_of_its_element": {"Sr 4d": 0.35, "Ga 4s": 0.055, "Ga 4p": 0.3, "Al 3p": 0.22}}, "structure": {"cell": {"a": 16.345, "b": 4.238, "c": 7.985, "beta": 115.84}, "sites": [["Sr", "4i", 0.1497, 0, 0.0609], ["Ga", "4i", 0.1959, 0, 0.6877], ["Ga", "4i", 0.4811, 0, 0.8302], ["Al", "4i", 0.0425, 0, 0.3831], ["Al", "4i", 0.3166, 0, 0.5503], ["Al", "4i", 0.4167, 0, 0.3411]], "relaxed_in": "r²SCAN", "starting_structure": "a calculated one from the Alexandria database"}, "ground_state": {"method": "r²SCAN", "program": "our DFT code", "energy_above_hull_meV_per_atom": 77, "magnetic_order": "none"}, "notes_on_the_results": {"notes": ["Within 1.5 eV of the Fermi level the density of states, per eV and atom and averaged over about 0.1 eV, is highest (0.52) at +1.30 eV. Within 1.5 eV of the Fermi level it is lowest (0.26) at −0.30 eV."]}, "run_times": {"this_property": ["Our DFT code, r²SCAN single point with density of states, 2 runs (12 atoms, 405 k-points, 2,304-point k-mesh for the density of states): 58 to 63 s each on 16 vCPUs (AMD EPYC).", "Of these, the runs added for the analysis of the shells (methods run: r²SCAN) used 17 vCPU-minutes.", "Of these, the runs added for the analysis of the Fermi level (methods run: r²SCAN) used 15 vCPU-minutes.", "A calculation may also rest on runs that weren't added for it."]}}